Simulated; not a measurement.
{"formula": "TiN", "space_group": "Fm-3m", "property": "the elastic constants, and the bulk, shear and Young's moduli", "method": {"name": "small strains, starting from the crystal as relaxed in optB88-vdW", "program": "VASP 6.6.1", "run_in": "optB88-vdW", "as_run": ["VASP strained the relaxed crystal, in optB88-vdW."], "in_general": "The cell is strained slightly along each independent direction, its atoms are relaxed, and the elastic constants are read from the stresses, in the ground state's own method and magnetic order. The moduli are Hill's means for a dense polycrystal at 0 K. They say how a perfect crystal gives at first, and nothing of when it yields or breaks. Our DFT code, VASP or ABINIT gives the forces and stresses, and our own scripts fit the constants to them. Outside our DFT code they also relax the atoms, and they correct VASP's stress for its cutoff."}, "notes": ["VASP strained the relaxed crystal, in optB88-vdW."], "structure": {"cell": {"a": 4.243}, "sites": [["Ti", "4a", 0, 0, 0], ["N", "4b", 0.5, 0.5, 0.5]], "relaxed_in": "optB88-vdW", "starting_structure": "a measured one from the Crystallography Open Database"}, "values": {"bulk_modulus_in_GPa": 285, "shear_modulus_in_GPa": 191, "Young's_modulus_in_GPa": 468}, "notes_on_the_results": {"notes": ["Elastic constants in GPa (atoms relaxed under strains of about 2%): C₁₁ = 600, C₁₂ = 127, C₄₄ = 165.", "A polycrystal, by Hill's mean: bulk modulus 285 GPa, shear modulus 191 GPa, Young's modulus 468 GPa, Poisson's ratio 0.23."]}, "run_times": {"this_calculation": ["The learned potential PET-OMat, finite-difference Hessian to precondition DFT's relaxation, 2 runs (2 atoms): 1 s each on 4 vCPUs (AMD EPYC).", "VASP, optB88-vdW relaxation in a fixed cell for the elastic constants, 2 runs (2 atoms, 27×27×27 k-mesh, 1 step): 1.7 to 2.0 min each on 16 vCPUs (AMD EPYC).", "Together these used 59 vCPU-minutes."]}}